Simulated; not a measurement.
{"formula": "Mg2ScI6", "space_group": "C2/m", "property": "one free layer's structure and bands, and the energy to peel it off the crystal", "method": {"name": "r²SCAN+rVV10", "program": "dft", "known_error": "Layers with moments or a Hubbard U are all but untested against measurement, and in our tests of r²SCAN+rVV10 on others its exfoliation energies lay within the wide scatter of measurements for three crystals and 35% under the one measurement for a fourth, and of gapless layers only graphene has been compared, whose work function it put 0.3 eV too low."}, "notes": ["The layer's values leave out spin–orbit coupling.", "The free layer keeps the order of spins that it has within the crystal, and no other was tried.", "Without a Hubbard U, r²SCAN can turn an insulating oxide or halide with moments into a metal, so the real layer may have a gap.", "The shortest contact between the crystal's layers is I–I.", "The layer was relaxed with about 14 Å of vacuum between its images, keeping its symmetry, and wasn't tested for distortions or unstable vibrations. Its cell is converged to about 0.3% by its stress, with any steps made between relaxations in fixed cells.", "The space group and the ground state are the bulk crystal's, as are the sizes of the errors in the later notes, though their warnings about the method hold for the layer too.", "The remaining notes are on the crystal's structure and ground state.", "Without a U, r²SCAN+rVV10 can turn an insulating oxide or halide with moments into a metal.", "r²SCAN+rVV10 can give a metal moments that are too large, or that the real one lacks, and can choose the wrong order."], "caution": "The crystal's structure or ground state is in some doubt; see the notes after the results.", "structure": {"free_layer": {"layer_group_in_its_standard_setting": "c2/m11", "cell": {"a": 4.11, "b": 21.931, "gamma": 90.0}, "columns": ["element", "x", "y", "height_Å", "moment_within_its_sphere_μB"], "atoms": [["Mg", 0.0, 0.1676, -0.02, -0.01], ["Mg", 0.5, 0.6676, -0.02, 0.01], ["Mg", 0.0, 0.8324, 0.02, -0.01], ["Mg", 0.5, 0.3324, 0.02, 0.01], ["Sc", 0.0, 0.5, 0.0, 0.67], ["Sc", 0.5, 0.0, 0.0, -0.67], ["I", 0.0, 0.0586, -1.722, 0.0], ["I", 0.5, 0.5585, -1.722, 0.0], ["I", 0.0, 0.7233, -1.679, 0.0], ["I", 0.5, 0.2233, -1.679, 0.0], ["I", 0.0, 0.388, -1.658, -0.01], ["I", 0.5, 0.888, -1.658, 0.01], ["I", 0.0, 0.612, 1.658, -0.01], ["I", 0.5, 0.112, 1.658, 0.01], ["I", 0.0, 0.2767, 1.679, 0.0], ["I", 0.5, 0.7767, 1.679, 0.0], ["I", 0.0, 0.9415, 1.722, 0.0], ["I", 0.5, 0.4415, 1.722, 0.0]], "relaxed_in": "r²SCAN+rVV10"}, "bulk_crystal": {"cell": {"a": 15.654, "b": 4.118, "c": 9.978, "beta": 105.07}, "sites": [["Mg", "4i", 0.3317, 0, 0.6658], ["Sc", "2a", 0, 0, 0], ["I", "4i", 0.0323, 0, 0.3059], ["I", "4i", 0.3036, 0, 0.3635], ["I", "4i", 0.3594, 0, 0.9674]], "relaxed_in": "r²SCAN+rVV10", "starting_structure": "a calculated one from the Alexandria database"}}, "values": {"exfoliation_energy_meV_per_Å2": 12.7, "exfoliation_energy_meV_per_atom": 63, "layer_band_gap_eV": 0.0, "layer_work_function_eV": 3.38, "layer_magnetic_order": "antiferromagnetic", "layer_thickness_between_outermost_nuclei_Å": 3.44, "layer_strain_when_freed_percent": {"least": -0.2, "greatest": 0.0}, "layer_spacing_in_the_crystal_Å": 6.88, "shortest_contact_between_layers_Å": 4.19}, "ground_state": {"method": "r²SCAN+rVV10", "program": "dft", "energy_above_hull_meV_per_atom": 25, "magnetic_order": "antiferromagnetic", "kind_of_order_is_decided_in_this_method": false}, "notes_on_the_results": {"notes": ["The layer's bands touch or nearly do, so in this method any gap is under 0.05 eV.", "The cell given is the layer's magnetic one, with 2 times the area of its chemical cell.", "The remaining notes are on the crystal's structure and ground state.", "The magnetic order is undecided, since the lowest states are too close to rank with confidence."]}, "run_times": {"this_property": ["r²SCAN+rVV10 single point, 9 runs (18 atoms, spin-polarised): from 45 s (16 k-points, cell with vacuum) to 5.2 min (420 k-points) on 16 vCPUs (Intel Xeon), summing to 33 min.", "r²SCAN+rVV10 relaxation in a fixed cell, 4 runs (18 atoms, 42 k-points, spin-polarised, cell with vacuum): from 80 s (5 steps) to 2.2 min (4 steps) on 16 vCPUs (Intel Xeon), summing to 7.2 min.", "r²SCAN+rVV10 single point with band energies, 4 runs (18 atoms, 16 k-points, spin-polarised, cell with vacuum): from 92 s (bands at 20 k-points) to 3.9 min (bands at 51 k-points) on 16 vCPUs (Intel Xeon), summing to 12 min.", "Together these used 14 vCPU-hours."]}}